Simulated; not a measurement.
{"formula": "Ba6SbP2Cl3", "space_group": "C2/m", "property": "orbital make-up of the electronic states", "method": {"name": "r²SCAN+rVV10, with Löwdin's projections of the states", "program": "our DFT code", "known_error": "In our tests on 61 crystals, our DFT code and VASP agreed within 0.05 eV on a centre and 1 point on a share nine times in ten, but another choice of orbitals often changes a share by 10 to 60% of itself, and typically moves a centre by 0.1 eV, or by 0.3 for an early metal's d and 0.7 for a metal's p."}, "notes": ["Our DFT code projects the states on free atoms' orbitals, made orthogonal by Löwdin's method, and our own script averages over energy, so counts and shares are approximate.", "A shell's centre is the mean energy of the middle 80% of its filled states, over all its element's atoms, and its marks are the means around their 10% and 90% points. Its count includes its share of the bonds, so a formally empty shell has one too.", "Energies are from the valence-band top, and states are counted down to −17 eV. A shell may have gaps between its marks, so its centre is a mean and needn't be a level. Weight in a distant band can pull a mark far out, and the centre too.", "The shares of the highest filled and the lowest empty state are means over any states that are degenerate with them. Those within 0.3 eV can differ, since a flatter band nearby can outweigh that state.", "The rest of the states lies in shells that aren't named, such as most elements' outer s, or in no orbital, as between the atoms. Most metals' empty p shells aren't projected on, so their neighbours' counts and shares take in part of that weight.", "The empty d shell of Ba is projected on for the shares, and not for the counts.", "The d shell of Ba is wide enough to take in part of the neighbours' states, so its weight in the filled states can be too high.", "These states are calculated without spin–orbit coupling, which would split Ba 5p and Sb 5p.", "The remaining notes are on the crystal's structure and ground state.", "Without spin–orbit coupling, a narrow gap in r²SCAN+rVV10 of a compound of Sb, Te, Hg or Tl can be too wide as well as too narrow."], "values": {"filled_shells": {"Ba 5p": {"electrons_per_atom": 6.0, "centre_eV": -13.33, "lower_mark_eV": -13.6, "upper_mark_eV": -13.1}, "Sb 5s": {"electrons_per_atom": 1.8, "centre_eV": -7.47, "lower_mark_eV": -8.4, "upper_mark_eV": -7.4}, "Sb 5p": {"electrons_per_atom": 5.0, "centre_eV": -0.65, "lower_mark_eV": -1.6, "upper_mark_eV": -0.3}, "P 3p": {"electrons_per_atom": 5.0, "centre_eV": -0.85, "lower_mark_eV": -1.3, "upper_mark_eV": -0.5}, "Cl 3p": {"electrons_per_atom": 5.8, "centre_eV": -5.03, "lower_mark_eV": -5.3, "upper_mark_eV": -4.8}}, "shares_within_0.3_eV_of_the_valence_band_top_percent": {"Sb 5p": 63, "Ba 5d": 31, "P 3p": 2, "Cl 3p": 1, "the rest": 3}, "shares_within_0.3_eV_of_the_conduction_band_bottom_percent": {"Ba 5d": 94, "P 3p": 1, "Sb 5p": 1, "Cl 3p": 1, "the rest": 3}, "shares_of_the_highest_filled_state_percent": {"Sb 5p": 69, "Ba 5d": 26, "Cl 3p": 2, "the rest": 2}, "shares_of_the_lowest_empty_state_percent": {"Ba 5d": 97, "the rest": 3}}, "structure": {"cell": {"a": 20.226, "b": 4.746, "c": 9.246, "beta": 100.68}, "sites": [["Ba", "4i", 0.168, 0, 0.1067], ["Ba", "4i", 0.1728, 0, 0.5734], ["Ba", "4i", 0.4925, 0, 0.7439], ["Sb", "2a", 0, 0, 0], ["P", "4i", 0.3323, 0, 0.6601], ["Cl", "2c", 0, 0, 0.5], ["Cl", "4i", 0.3325, 0, 0.1653]], "relaxed_in": "r²SCAN+rVV10", "starting_structure": "a calculated one from the Alexandria database"}, "ground_state": {"method": "r²SCAN+rVV10", "program": "our DFT code", "energy_above_hull_meV_per_atom": 37, "magnetic_order": "none"}, "notes_on_the_results": {"notes": ["The highest energy at which Ba 5p holds most of the states is −13.15 eV, and the next band begins 4.90 eV above that."]}, "run_times": {"this_property": ["Our DFT code, r²SCAN+rVV10 single point with density of states, 2 runs (12 atoms, 196 k-points, 864-point k-mesh for the density of states): 67 to 83 s each on 16 vCPUs (Intel Xeon).", "Of these, the runs added for the analysis of the shells (methods run: r²SCAN+rVV10) used 22 vCPU-minutes.", "Of these, the runs added for the analysis of the band edges (methods run: r²SCAN+rVV10) used 18 vCPU-minutes.", "A calculation may also rest on runs that weren't added for it."]}}